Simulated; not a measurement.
{"material": "amorphous Zr₀.₆Al₀.₄O₁.₈ on InSb", "family": "amorphous insulators on silicon, germanium and other cubic channels", "design": {"channel": "InSb", "host": "Zr", "guest": "Al", "share": 0.4, "nitrogen": 0}, "what": "one cell of amorphous Zr₀.₆Al₀.₄O₁.₈", "formula": "Al16Zr24O72", "method": "Quenched from the melt with the learned potential PET-MAD, which also gave the vibrations, and relaxed with its cell in r²SCAN (our DFT code). The gap with vibrations is from one snapshot, so its difference from the gap at rest is noisy. A gap is at Γ. It passes over one filled level for every 20 anions, and up to as many empty ones that are spread over fewer than ten atoms. The optical permittivity is from r²SCAN in VASP.", "check_against_measurements": {"summary": "This method failed its check, against internal photoemission from one group on 12 channels and photoemission from seven groups on silicon. Between channels, a change in the insulator's conduction edge over the channel's valence edge was 0.68 eV off (root mean square), where 0.5 was allowed and predicting no change gives 0.70. A change of insulator was 0.69 eV off for electrons, against 0.64, and 0.87 for holes, against 0.92. Without silica, both were about twice as far off as predicting no change. Against internal photoemission, the conduction edges of insulators other than silica lay 0.5 eV too low on silicon, on average, and 0.5 eV too high on germanium. Barriers for holes were 0.7 eV too high on average, and Al₂O₃'s and HfO₂'s on silicon 0.9 to 2.3 eV too high. Nine of the alloy channels weren't compared, SiGe among them. The channel's gap, which the barrier for electrons subtracts, is unchecked, as are the density, the permittivity and the bonds.", "properties": {}}, "caveats": ["By our own rule, a cell is partly crystallised if its cations' strongest Bragg peak is over half a perfect crystal's. Glassy ones have 0.15 to 0.4 of it, and some lie between.", "The hybrid's gaps of these glasses can miss those of real films by about 2 eV either way. Silica's is 9.9 eV against a measured 8.9 (Afanas'ev and Stesmans, 2000)."], "quench_ps": 13.8, "partly_crystallised": false, "density_g_cm3": 4.326, "optical_permittivity_zz": 3.694, "gap_ev": {"r2scan": 4.375, "hse06": 5.471, "dielectric_dependent_pbe0": 6.443, "dielectric_dependent_pbe0_with_vibrations": 6.153}, "cations": {"Al": {"anions_around": 4.5, "median_bond_angstrom": 1.796}, "Zr": {"anions_around": 6.292, "median_bond_angstrom": 2.116}}, "largest_force_left_ev_angstrom": 0.031, "structure_from_learned_potential": {"lattice_angstrom": [[11.35, 0.0, 0.0], [0.0, 11.35, 0.0], [0.0, 0.0, 11.35]], "sites_fractional": [["Zr", 0.5337, 0.9888, 0.0834], ["Al", 0.9704, 0.0846, 0.8861], ["O", 0.4426, 0.8574, 0.176], ["Zr", 0.0473, 0.5368, 0.8651], ["O", 0.4949, 0.0932, 0.2355], ["O", 0.8838, 0.0596, 0.0166], ["Zr", 0.7937, 0.685, 0.6796], ["Zr", 0.2117, 0.9832, 0.0604], ["Zr", 0.5648, 0.4707, 0.862], ["O", 0.452, 0.8379, 0.4216], ["Zr", 0.2681, 0.395, 0.6634], ["O", 0.9704, 0.2147, 0.807], ["O", 0.8529, 0.8194, 0.6045], ["O", 0.5628, 0.6373, 0.8056], ["O", 0.522, 0.6494, 0.2413], ["O", 0.3678, 0.2683, 0.5866], ["O", 0.6572, 0.982, 0.9228], ["O", 0.7157, 0.4054, 0.8707], ["O", 0.7821, 0.5625, 0.5555], ["Zr", 0.781, 0.8366, 0.246], ["O", 0.4505, 0.0496, 0.533], ["O", 0.8153, 0.2612, 0.1054], ["O", 0.6051, 0.7618, 0.6185], ["Zr", 0.6504, 0.1754, 0.2943], ["O", 0.206, 0.8181, 0.1442], ["Zr", 0.5804, 0.9283, 0.5222], ["O", 0.6614, 0.8376, 0.105], ["O", 0.542, 0.2165, 0.7575], ["O", 0.3712, 0.0543, 0.0073], ["O", 0.8834, 0.7949, 0.078], ["O", 0.4344, 0.4134, 0.978], ["Zr", 0.2875, 0.0951, 0.5494], ["Zr", 0.8337, 0.3991, 0.5331], ["Al", 0.8414, 0.3195, 0.8358], ["O", 0.1085, 0.4172, 0.7378], ["O", 0.1891, 0.4432, 0.267], ["Zr", 0.466, 0.6154, 0.642], ["Zr", 0.3983, 0.244, 0.2825], ["O", 0.4814, 0.8435, 0.9496], ["Al", 0.7366, 0.1541, 0.0196], ["Al", 0.9449, 0.6623, 0.1253], ["Zr", 0.5056, 0.7146, 0.073], ["O", 0.7337, 0.7782, 0.8351], ["O", 0.7294, 0.2521, 0.5554], ["O", 0.8812, 0.9678, 0.28], ["O", 0.9857, 0.2964, 0.5299], ["Al", 0.9473, 0.9281, 0.6571], ["O", 0.1249, 0.0761, 0.9134], ["O", 0.4842, 0.5983, 0.4639], ["Zr", 0.2275, 0.8295, 0.7569], ["Al", 0.845, 0.5376, 0.2941], ["O", 0.2024, 0.8526, 0.9284], ["O", 0.5701, 0.2977, 0.1838], ["O", 0.556, 0.4453, 0.657], ["Al", 0.1668, 0.076, 0.3102], ["Al", 0.1814, 0.375, 0.1255], ["O", 0.0645, 0.6422, 0.0344], ["Al", 0.5413, 0.7141, 0.3801], ["Zr", 0.3104, 0.8548, 0.3023], ["O", 0.6856, 0.0451, 0.4415], ["Al", 0.9166, 0.3761, 0.084], ["O", 0.2147, 0.9753, 0.4288], ["O", 0.3018, 0.2461, 0.84], ["O", 0.3944, 0.776, 0.7106], ["O", 0.0384, 0.3124, 0.1583], ["O", 0.3431, 0.6408, 0.0291], ["O", 0.9358, 0.4513, 0.3806], ["O", 0.3061, 0.5574, 0.5843], ["O", 0.9307, 0.633, 0.7842], ["O", 0.5319, 0.2503, 0.4096], ["Zr", 0.5639, 0.8326, 0.7936], ["Al", 0.8143, 0.1266, 0.4921], ["O", 0.6058, 0.9865, 0.7043], ["O", 0.5956, 0.5588, 0.0434], ["O", 0.9173, 0.9543, 0.8158], ["O", 0.9393, 0.4047, 0.9361], ["O", 0.2757, 0.0087, 0.719], ["Zr", 0.9238, 0.1215, 0.2051], ["O", 0.8855, 0.5158, 0.1428], ["Al", 0.6291, 0.1057, 0.8189], ["Al", 0.2105, 0.131, 0.7947], ["O", 0.7044, 0.4835, 0.3139], ["Al", 0.3107, 0.5212, 0.9272], ["O", 0.6705, 0.8016, 0.3805], ["Al", 0.0238, 0.2888, 0.6812], ["O", 0.762, 0.1803, 0.8635], ["O", 0.2562, 0.1976, 0.3809], ["O", 0.0414, 0.1618, 0.3437], ["O", 0.1932, 0.4089, 0.4895], ["Zr", 0.4058, 0.2355, 0.9772], ["O", 0.9106, 0.0561, 0.5828], ["O", 0.8845, 0.6873, 0.2738], ["Zr", 0.5478, 0.2799, 0.5967], ["O", 0.284, 0.0195, 0.2241], ["O", 0.0819, 0.0507, 0.1637], ["O", 0.8835, 0.383, 0.6997], ["O", 0.088, 0.8609, 0.6682], ["Zr", 0.8083, 0.887, 0.9486], ["O", 0.5727, 0.1637, 0.9839], ["O", 0.2622, 0.6883, 0.3456], ["Al", 0.2018, 0.7192, 0.0165], ["O", 0.7013, 0.0674, 0.1525], ["O", 0.1894, 0.4445, 0.9886], ["Zr", 0.5713, 0.4732, 0.2037], ["O", 0.418, 0.4293, 0.295], ["O", 0.1596, 0.2009, 0.6612], ["O", 0.2996, 0.2671, 0.1256], ["Zr", 0.0784, 0.3364, 0.3751], ["O", 0.2017, 0.6389, 0.8546], ["O", 0.3743, 0.492, 0.7837], ["Zr", 0.3045, 0.5319, 0.3976], ["O", 0.8225, 0.1988, 0.3472]]}, "structure_after_r2scan": {"lattice_angstrom": [[11.548, -0.019, -0.229], [-0.019, 11.221, -0.076], [-0.229, -0.076, 11.181]], "sites_fractional": [["Zr", 0.5417, 0.987, 0.0876], ["Al", 0.9814, 0.0884, 0.8857], ["O", 0.4283, 0.86, 0.1715], ["Zr", 0.0435, 0.5392, 0.8652], ["O", 0.5113, 0.0761, 0.248], ["O", 0.8939, 0.0594, 0.0128], ["Zr", 0.7942, 0.6836, 0.665], ["Zr", 0.2188, 0.9935, 0.0657], ["Zr", 0.564, 0.477, 0.8689], ["O", 0.4531, 0.8337, 0.4213], ["Zr", 0.2679, 0.3983, 0.6669], ["O", 0.9683, 0.2158, 0.8041], ["O", 0.8625, 0.8148, 0.5939], ["O", 0.5604, 0.6438, 0.8118], ["O", 0.5143, 0.6413, 0.2416], ["O", 0.369, 0.2735, 0.589], ["O", 0.6795, 0.9777, 0.9237], ["O", 0.7124, 0.4082, 0.8677], ["O", 0.778, 0.5576, 0.537], ["Zr", 0.7755, 0.8346, 0.2563], ["O", 0.4488, 0.0527, 0.5259], ["O", 0.8152, 0.2584, 0.1053], ["O", 0.6056, 0.7599, 0.6165], ["Zr", 0.6529, 0.187, 0.2894], ["O", 0.2, 0.8286, 0.1495], ["Zr", 0.5799, 0.9306, 0.5181], ["O", 0.6458, 0.8352, 0.1277], ["O", 0.5477, 0.2167, 0.7484], ["O", 0.3774, 0.0601, 0.0188], ["O", 0.8693, 0.7927, 0.08], ["O", 0.4361, 0.4212, 0.9984], ["Zr", 0.2907, 0.0986, 0.5541], ["Zr", 0.835, 0.3929, 0.5257], ["Al", 0.8373, 0.3221, 0.8307], ["O", 0.1114, 0.4227, 0.7404], ["O", 0.1804, 0.4482, 0.2673], ["Zr", 0.4654, 0.6186, 0.6421], ["Zr", 0.3924, 0.2141, 0.2821], ["O", 0.4895, 0.8519, 0.9487], ["Al", 0.7444, 0.1438, 0.0139], ["Al", 0.9369, 0.6612, 0.127], ["Zr", 0.4996, 0.72, 0.0756], ["O", 0.7416, 0.7773, 0.823], ["O", 0.728, 0.25, 0.5561], ["O", 0.8852, 0.9634, 0.2848], ["O", 0.9894, 0.3015, 0.5313], ["Al", 0.959, 0.9241, 0.6491], ["O", 0.1335, 0.088, 0.9181], ["O", 0.4829, 0.5919, 0.4641], ["Zr", 0.2341, 0.8278, 0.758], ["Al", 0.8279, 0.5258, 0.2834], ["O", 0.2072, 0.8608, 0.9312], ["O", 0.5395, 0.2798, 0.1658], ["O", 0.5521, 0.452, 0.6626], ["Al", 0.1648, 0.0792, 0.3148], ["Al", 0.1795, 0.3719, 0.1269], ["O", 0.0569, 0.6513, 0.0372], ["Al", 0.5394, 0.7074, 0.3823], ["Zr", 0.3086, 0.8556, 0.3069], ["O", 0.6855, 0.0426, 0.436], ["Al", 0.9164, 0.3719, 0.082], ["O", 0.2148, 0.9749, 0.4297], ["O", 0.3148, 0.2514, 0.8471], ["O", 0.3979, 0.7826, 0.7107], ["O", 0.0389, 0.3086, 0.1558], ["O", 0.336, 0.6479, 0.0356], ["O", 0.9258, 0.4437, 0.3705], ["O", 0.3072, 0.5616, 0.587], ["O", 0.9286, 0.6352, 0.7786], ["O", 0.533, 0.2515, 0.4041], ["Zr", 0.5716, 0.8323, 0.7951], ["Al", 0.8114, 0.1219, 0.4932], ["O", 0.6065, 0.9864, 0.7024], ["O", 0.593, 0.5667, 0.0422], ["O", 0.9379, 0.9521, 0.8111], ["O", 0.9384, 0.4052, 0.934], ["O", 0.2798, 0.0133, 0.7242], ["Zr", 0.9241, 0.1152, 0.2093], ["O", 0.8816, 0.5132, 0.1361], ["Al", 0.6303, 0.1062, 0.8162], ["Al", 0.2199, 0.1374, 0.8009], ["O", 0.6933, 0.4533, 0.286], ["Al", 0.3078, 0.5227, 0.9355], ["O", 0.667, 0.7957, 0.3873], ["Al", 0.0262, 0.2936, 0.685], ["O", 0.7632, 0.1812, 0.859], ["O", 0.2515, 0.2034, 0.3884], ["O", 0.0401, 0.1618, 0.3485], ["O", 0.1905, 0.4136, 0.4923], ["Zr", 0.4171, 0.2375, 0.9906], ["O", 0.9142, 0.054, 0.5806], ["O", 0.8686, 0.6794, 0.2749], ["Zr", 0.5472, 0.2866, 0.5924], ["O", 0.2932, 0.0409, 0.2356], ["O", 0.0856, 0.0482, 0.1686], ["O", 0.8843, 0.3888, 0.6982], ["O", 0.0984, 0.8591, 0.6597], ["Zr", 0.8286, 0.8848, 0.9346], ["O", 0.5773, 0.1522, 0.9732], ["O", 0.2673, 0.6886, 0.3462], ["Al", 0.1953, 0.7257, 0.0195], ["O", 0.7092, 0.0692, 0.1526], ["O", 0.1875, 0.4478, 0.9923], ["Zr", 0.544, 0.4629, 0.1888], ["O", 0.4068, 0.4181, 0.2927], ["O", 0.1636, 0.2078, 0.6677], ["O", 0.2937, 0.2627, 0.1266], ["Zr", 0.0749, 0.3397, 0.375], ["O", 0.1954, 0.6445, 0.8577], ["O", 0.3734, 0.4947, 0.7948], ["Zr", 0.3033, 0.5269, 0.3954], ["O", 0.8232, 0.1987, 0.3516]]}, "run_times": ["r²SCAN and HSE06 on the channel's crystal in our DFT code (8 atoms): 59 s on 16 vCPUs (AMD EPYC).", "melt, quench and vibrations of the glass with PET-MAD, 6 runs (112 atoms): 2,454 to 3,212 s each on 4 vCPUs (AMD EPYC).", "r²SCAN relaxation of the glass in our DFT code, 6 runs (112 atoms): 98 to 473 s each on 16 vCPUs (AMD EPYC, Intel Xeon).", "levels of the glass in our DFT code, once with HSE06 and twice with dielectric-dependent PBE0, 6 runs (112 atoms): 279 to 484 s each on 16 vCPUs (AMD EPYC, Intel Xeon).", "melt and quench of the insulator on the channel with PET-MAD, 10 runs (282 atoms): 693 to 4,387 s each on 16 vCPUs (AMD EPYC, Intel Xeon).", "r²SCAN relaxation of the stack in our DFT code, 10 runs (282 atoms): 493 to 1,653 s each on 16 vCPUs (AMD EPYC, Intel Xeon)."]}